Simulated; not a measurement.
{"formula": "Eu(ClO4)3", "space_group": "P6_3/m", "property": "surface energy and band edges", "of": {"face": "(1 1 -2 1)", "termination": "half a plane of O, with Cl2O at 0.27 Å beneath it as cut"}, "method": {"name": "r²SCAN on a slab", "program": "dft"}, "notes": ["The cut leaves half of one plane on each side, and a face that ends in a whole plane can have very different values.", "The cut breaks 6.7 Cl–O (1.45 to 1.46 Å) and 3.3 Eu–O (2.43 to 2.53 Å) bonds per nm², for the two new faces together.", "The slab is bare and stoichiometric. A learned potential (PET-OMat) chose its cut and starting positions, from which r²SCAN relaxed it, with its middle held.", "The remaining notes are on the crystal's structure and ground state.", "r²SCAN puts Eu's filled 4f levels too high, which narrows the gap of a compound of divalent Eu or closes it, and its volume can be 5% too small. It also binds trivalent Eu too weakly, by about 0.6 eV for each Eu atom beyond its usual error, in our test against measurement.", "Beside the open 4f shell of trivalent Ce, Eu or Yb, the gap in r²SCAN usually opens at the 4f levels, and was 4 to 8 times too narrow in our tests on five oxides.", "r²SCAN can choose the wrong magnetic order, or give one to a crystal that really has none."], "caution": "Some of these results are doubtful; see the notes after them.", "values": {"surface_energy_J_per_m2": null, "ionisation_energy_eV": null, "electron_affinity_eV": null}, "structure": {"cell": {"a": 9.317, "c": 5.79}, "sites": [["Eu", "2c", "1/3", "2/3", 0.25], ["Cl", "6h", 0.3876, 0.0945, 0.25], ["O", "6h", 0.0241, 0.4696, 0.25], ["O", "6h", 0.2134, 0.0176, 0.25], ["O", "12i", 0.2007, 0.7451, 0.5476]], "relaxed_in": "r²SCAN", "starting_structure": "a measured one from the Crystallography Open Database", "slab": {"atoms": 160, "thickness_A": 18.1, "surface_cell": {"a": 10.98, "b": 10.97, "gamma": 85.3}}}, "ground_state": {"method": "r²SCAN", "program": "dft", "energy_above_hull_meV_per_atom": 124, "magnetic_order": "ferromagnetic", "kind_of_order_is_decided_in_this_method": false}, "notes_on_the_results": {"notes": ["More than 3.5 Å below the face, neighbouring atoms move 0.8 Å against each other as the slab relaxes, so it may no longer be a piece of this crystal. So its figures are unreliable, and none is given as a value.", "The remaining notes are on the crystal's structure and ground state.", "Learned potentials relaxed some other structures of this formula and put them higher, and DFT didn't calculate them, so one may still be lower.", "Its Eu has a moment of about 6 μB, which marks it as trivalent, or nearly so. The real trivalent ion has no moment in its ground state, since its orbital moment, which is left out here, cancels its spin. r²SCAN also puts its one empty majority-spin 4f level at or just above the Fermi level, which closes any real gap or makes it far too narrow.", "The magnetic order is undecided, since the lowest states are too close to rank with confidence.", "A distortion to a lower symmetry shifts atoms by up to 0.02 Å, which is averaged out in the structure that is given."], "on_the_method": {"known_error": "None applies, since it gives no value."}}, "run_times": {"this_property": ["The learned potential PET-OMat, first guess at the structure, which DFT may not use (32 atoms): 13 s on 4 vCPUs (AMD EPYC).", "The learned potential PET-OMat, screening and relaxations of candidate slabs, 4 runs: from 4.1 min (at most 96 atoms, 1 face) to 16 min (at most 200 atoms, 9 faces) on 16 vCPUs (AMD EPYC), summing to 34 min.", "r²SCAN relaxation in a fixed cell, 9 runs (spin-polarised, cell with vacuum): from 1.9 min (64 atoms, 28 k-points, 7 steps) to 71 min (160 atoms, 16 k-points, 35 steps) on 16 vCPUs (AMD EPYC), summing to 2.0 h.", "r²SCAN single point, 10 runs (spin-polarised): from 58 s (64 atoms, 12 k-points, cell with vacuum) to 11 min (160 atoms, 25 k-points, cell with vacuum) on 16 vCPUs (AMD EPYC), summing to 40 min.", "r²SCAN single point (160 atoms, 40 k-points, spin-polarised, cell with vacuum): 8.9 min on 32 vCPUs (Intel Xeon).", "r²SCAN single point with band energies, 4 runs (spin-polarised): from 15 s (32 atoms, 24 k-points, bands at 1 k-point) to 16 min (160 atoms, 40 k-points, bands at 18 k-points, cell with vacuum) on 16 vCPUs (AMD EPYC), summing to 24 min.", "HSE06 single point with band energies (32 atoms, 24 k-points, bands at 5 k-points, spin-polarised): 2.0 min on 16 vCPUs (AMD EPYC).", "HSE06 single point (64 atoms, 12 k-points, spin-polarised, cell with vacuum): 11 min on 16 vCPUs (AMD EPYC).", "HSE06 single point (96 atoms, 8 k-points, spin-polarised, cell with vacuum): 15 min on 32 vCPUs (Intel Xeon).", "Together these used 75 vCPU-hours.", "These runs were for 3 cuts of its faces together."]}}